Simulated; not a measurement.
{"formula": "ScPdSn4", "space_group": "I4/mcm", "property": "relaxed structure and formation energy", "method": {"name": "r²SCAN", "program": "dft", "known_error": "On alloys and other crystals with few anions or none in our tests, it missed measured formation enthalpies by 0.05 eV per atom and volumes by 1.5% on average. Its competing phases and elements may have used any of our builds. Put on one zero, their energies agreed within 0.13 meV per atom in nine of ten, but about one magnetic run in fifty ended in another state."}, "notes": ["A learned potential took the relaxation's first steps, and DFT finished it. No distortion of lower symmetry was looked for, except any that an order of spins or orbitals brings, so the crystal may be unstable against one.", "The values with spin–orbit coupling rest on a further run, with no atom moved. All the others leave it out.", "The hull is built from a list of measured and predicted phases of these elements, in the same method. Most of those were relaxed by a learned potential and then loosely by DFT, which in a few left the potential's cell as it was.", "In our tests the cohesive energies of 22 transition metals missed by 0.4 eV per atom on average, and a compound carries its elements' errors in proportion.", "The states at the Fermi level are averaged over about 0.1 eV.", "The formation energy is relative to hcp Sc (ferromagnetic in r²SCAN, unlike the real metal; the moments lower that metal by about 40 meV per Sc atom), fcc Pd (ferromagnetic in r²SCAN, unlike the real metal; the moments lower that metal by about 10 meV per Pd atom) and grey Sn.", "Our list of phases has no other structure of this formula, so none was compared.", "r²SCAN puts grey tin, the reference for Sn, about 0.1 eV per atom too far below white tin, the metal (against the real difference in Mehl et al., arXiv:2010.07168). So a metal's formation energy can be about 0.1 eV too high for each Sn atom, as our fit to measured intermetallics also finds, with a wide scatter. That changes its energy above the hull only where elemental Sn is a competing phase."], "structure": {"cell": {"a": 6.507, "c": 13.215}, "sites": [["Sc", "4a", 0, 0, 0.25], ["Pd", "4c", 0, 0, 0], ["Sn", "16l", 0.1618, 0.6618, 0.1106]], "relaxed_in": "r²SCAN", "before_relaxation": {"source": "a calculated one from the Alexandria database", "space_group": "I4/mcm", "cell": {"a": 6.56, "c": 13.147}, "sites": [["Sc", "4a", 0, 0, 0.25], ["Pd", "4c", 0, 0, 0], ["Sn", "16l", 0.1613, 0.6613, 0.1127]]}}, "values": {"formation_energy_eV_per_atom": -0.337, "energy_above_hull_meV_per_atom": 102, "cohesive_energy_eV_per_atom": 3.87, "band_gap_eV": 0.0, "states_at_fermi_level_per_eV_per_atom": 0.39, "unenhanced_sommerfeld_coefficient_mJ_per_K2_per_mol_of_atoms": 0.93, "density_g_per_cm3": 7.43, "volume_Å3_per_atom": 23.31, "magnetic_order": "none", "formation_energy_with_spin_orbit_eV_per_atom": -0.335, "band_gap_with_spin_orbit_eV": 0.0, "states_at_fermi_level_with_spin_orbit_per_eV_per_atom": 0.4, "dimensions_of_bonding": 3, "is_polar": false, "nearest_neighbours_Å": {"Pd–Sn": 2.84, "Sc–Sn": 3.06}, "neighbours": {"Sc": "8 Sn at 3.06 Å and 2 Pd at 3.30 Å", "Pd": "8 Sn at 2.84 Å and 2 Sc at 3.30 Å", "Sn": "2 Pd at 2.84 Å, 6 Sn (1 at 2.92, 1 at 2.98 and 4 at 3.45 Å) and 2 Sc at 3.06 Å"}, "lowest_mixture_of_other_formulas": [{"formula": "ScPdSn", "space_group": "P-62c", "share_of_atoms": 0.5, "formation_energy_eV_per_atom": -0.879, "structure_is_from": "the Materials Project"}, {"formula": "Sn", "share_of_atoms": 0.5}], "energy_above_that_mixture_meV_per_atom": 102}, "notes_on_the_results": {"notes": ["No lower state came from starting with parallel or opposed spins."]}, "run_times": {"relaxation_and_ground_state": ["The learned potential PET-MAD, first guess at the structure, which DFT may not use (12 atoms): 14 s on 4 vCPUs (Intel Xeon).", "r²SCAN single point, 8 runs (12 atoms): from 16 s (147 k-points, light settings) to 46 s (392 k-points) on 4 vCPUs (Intel Xeon), summing to 3.9 min.", "r²SCAN single point, 4 runs (24 atoms, 64 k-points, spin-polarised, light settings): 12 to 17 s each on 16 vCPUs (AMD EPYC), summing to 58 s.", "r²SCAN relaxation, 2 runs (12 atoms): 11 s (147 k-points, 5 steps) and 12 s (392 k-points, 3 steps) on 16 vCPUs (Intel Xeon).", "r²SCAN single point with band energies (12 atoms, 144 k-points, bands at 90 k-points): 5 s on 16 vCPUs (AMD EPYC).", "r²SCAN single point with density of states (12 atoms, 75 k-points, 600-point k-mesh for the density of states): 42 s on 4 vCPUs (Intel Xeon).", "r²SCAN+SOC single point with density of states (12 atoms, 75 k-points, 600-point k-mesh for the density of states): 21 s on 16 vCPUs (Intel Xeon).", "Together these used 48 vCPU-minutes."]}}